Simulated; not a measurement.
{"formula": "Hf2Hg", "space_group": "I4/mmm", "property": "electric field gradients and quadrupole couplings", "method": {"name": "r²SCAN", "program": "dft", "known_error": "These runs use's own PAW data, which differ from the ground state's."}, "notes": ["The gradients are for atoms at rest. Vzz is the tensor's principal value of largest size. A coupling is the size of eQVzz/h, for the isotope's tabulated quadrupole moment Q (Stone, IAEA, INDC(NDS)-0833, 2021).", "Spin–orbit coupling is left out, which can move the gradients at and beside Hf and Hg. In our tests it moved some heavy elements' by next to nothing, and Bi's in Bi₂Se₃ by over half.", "We haven't compared a gradient at Hg with measurement, so the known error doesn't cover it."], "caution": "Some of these results are doubtful; see the notes after them.", "structure": {"cell": {"a": 3.343, "c": 11.549}, "sites": [["Hf", "4e", 0, 0, 0.3347], ["Hg", "2a", 0, 0, 0]], "relaxed_in": "r²SCAN", "starting_structure": "a calculated one from the Materials Project"}, "values": {"sites": {"Hf": {"Vzz_1e21_V_per_m2": 9.79, "asymmetry": 0.0, "isotope": "177Hf", "quadrupole_coupling_size_MHz": 798, "highest_NQR_line_MHz": 171}, "Hg": {"Vzz_1e21_V_per_m2": -11.9, "asymmetry": 0.0, "Vzz_axis": "along c", "isotope": "201Hg", "quadrupole_coupling_size_MHz": 111, "highest_NQR_line_MHz": 55.7}}}, "ground_state": {"method": "r²SCAN", "program": "dft", "energy_above_hull_meV_per_atom": 0, "magnetic_order": "none"}, "notes_on_the_results": {"notes": ["At Hf, a coarser mesh of k-points may change the gradient by up to a quarter, or by 0.04 × 10²¹ V/m² where it is small."]}, "run_times": {"this_property": ["r²SCAN single point with electric field gradients (3 atoms, 16,000 k-points): 57 s on 4 vCPUs (Intel Xeon).", "r²SCAN single point with electric field gradients on a coarser k-mesh as a check (3 atoms, 6,561 k-points): 28 s on 4 vCPUs (Intel Xeon).", "Together these used 5.7 vCPU-minutes."]}}